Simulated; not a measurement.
{"material": "GaN with Zn on 8.33% of the cation sites and Hf on 8.33% of the cation sites, stress-free", "series": ["Wurtzites with 4 Zn on cation sites and 4 Hf on cation sites, in a cell of 48 formula units, stress-free: the host changes", "GaN with 4 X on cation sites and 4 Hf on cation sites, in a cell of 48 formula units, stress-free: the element X changes", "GaN with 4 Zn on cation sites and 4 X on cation sites, in a cell of 48 formula units, stress-free: the element X changes", "GaN with n Zn on cation sites and n Hf on cation sites, in a cell of 48 formula units, stress-free: the number n changes"], "method": "Plane-wave PAW DFT in our DFT code, with static nuclei, in a neutral periodic cell of 48 formula units, Ga40Zn4Hf4N48. Structures were searched with the learned potential PET-MAD, which also proposed the steps, and relaxed on r²SCAN+rVV10's forces at the k-point (¼, ¼, ¼). Values in r²SCAN, PBEsol and LDA are each relaxed again in that functional, on its own lattice, and HSE06's are single points on the r²SCAN+rVV10 structures. Energies, gaps and charges are taken on four k-points that include Γ, after a search for lower electronic states, which also tries spin in the main method, and in the others if the gap is narrow. A gap is between the last filled and the first empty level there, a defect's included. The smooth cutoff is centred at 570 eV, or 510 eV in HSE06. The cell's size and c/a are free, and it keeps its hexagonal shape. The cations are in one fixed quasi-random arrangement. Coordinations are Hoppe's effective ones, with their weighted bond lengths. The dopants' and vacancies' sites aren't searched again in the reversed state, so it can differ in energy. Uniform reversal is a climbing elastic band on which the columns of atoms along c are held in step. The atoms are otherwise free. A barrier is its top over the starting state. That top wasn't tested for a second unstable direction, so a lower way may lie beside it. The polarisation is half the charge that a reversal moves along c, by Berry phases. Those phases, and the images' and the reversed state's energies, are at (¼, ¼, ¼). The steepest slope is the field along c at which the band's own path would run downhill throughout. Nothing is relaxed in a field, so it only estimates the intrinsic coercive field. Real films switch by nuclei and moving walls, at lower fields. The free path holds no atoms, and its barrier depends on the cell's size. It was searched with PET-MAD, on which its way between the saddles rests. The other methods have only the saddle that is highest in the main one.", "known_errors": ["The checks against measurements give mean differences, for r²SCAN+rVV10 unless another method is named. Our marks were set beforehand. A value's is in brackets, and changes between compositions or stresses have to be within 50% of their size, with 80% going the right way.", "The polarisation, against the remanent one of AlScN, AlBN, AlYN, AlGdN, GaScN and ZnMgO films: 7% off on 15 values (mark 10%); the changes are 37% off; 6 of 6 go the right way. This met our marks.", "The steepest slope of a uniform reversal's energy against its polarisation, in stress-free cells, against alloy films' coercive fields: 4.0 times as large on 9 values (mark 50%). This missed our marks. In clamped AlScN it's 6 times. Films switch by nuclei and moving walls.", "That slope's relative changes, against those of coercive fields: the changes are 39% off; 12 of 14 go the right way. This met our marks.", "Barriers have no measured values. Other dopants weren't checked, nor the effects of vacancies.", "VASP's r²SCAN+rVV10 differs by 1% on 6 barriers (of 228 meV per formula unit on average).", "In undoped crystals, on 24 barriers (of 409 meV per formula unit on average), the differences from the RPA are 3% for r²SCAN+rVV10, 4% for r²SCAN, 8% for PBEsol, 4% for LDA and 2% for HSE06.", "The free path is searched twice, the second time harder, and the lower sound one is kept. ", "Our DFT code warns that the Berry phases' mesh is coarse, but 2×2×4 k-points changed 7 polarisations by 0.2% at most.", "Another quasi-random arrangement of the dopants changed 12 uniform barriers by 4% on average, and 19 meV per formula unit at most."], "starting_state": {"r²SCAN+rVV10": {"a_A": 3.22, "c_A": 5.191, "c_over_a": 1.612, "mean_u": 0.3798, "least_and_most_buckling_of_a_column_A": [0.48, 0.67], "volume_per_cation_site_A3": 23.3, "by_element": {"Ga": {"coordination": 4.0, "bond_A": 1.948, "bader_charge_e": 1.66}, "Zn": {"coordination": 4.0, "bond_A": 2.033, "bader_charge_e": 1.12}, "Hf": {"coordination": 4.0, "bond_A": 2.039, "bader_charge_e": 2.33}, "N": {"coordination": 4.0, "bond_A": 1.961, "bader_charge_e": -1.67}}}, "gap_eV": {"r²SCAN+rVV10": 2.03, "HSE06": 2.91}}, "uniform_reversal": {"by the layered hexagonal structure": {"motion": "Each buckled layer flattens, and buckles the other way.", "barrier_meV_per_formula_unit": {"r²SCAN+rVV10": 363.5, "r²SCAN": 370.0, "PBEsol": 344.7, "LDA": 358.3, "HSE06": 363.9}, "polarisation_uC_per_cm2": {"r²SCAN+rVV10": 127.5, "r²SCAN": 127.0, "PBEsol": 127.3, "LDA": 129.9}, "steepest_slope_as_a_field_there_and_back_MV_per_cm": {"r²SCAN+rVV10": [31.3, 30.3], "r²SCAN": [30.9, 29.8], "PBEsol": [29.8, 28.9], "LDA": [31.2, 30.3]}, "reversed_state's_energy_meV_per_formula_unit": {"r²SCAN+rVV10": 1.0, "r²SCAN": 1.1, "PBEsol": 0.7, "LDA": 0.4}, "r²SCAN+rVV10": {"anions'_mean_travel_against_the_cations_A": 1.244, "effective_charge_of_an_anion_over_that_travel_e": -2.98, "images": {"charge_switched_uC_per_cm2": [0.0, 7.0, 18.3, 36.1, 61.4, 92.4, 126.7, 160.8, 191.8, 217.6, 235.9, 247.5, 255.0], "energy_meV_per_formula_unit": [0.0, 18.7, 69.6, 146.6, 242.8, 328.6, 363.7, 329.1, 243.6, 146.4, 68.9, 18.9, 1.0], "largest_force_left_eV_per_A": 0.08}}, "top": {"r²SCAN+rVV10": {"a_A": 3.343, "c_A": 4.71, "c_over_a": 1.409, "mean_u": 0.4991, "least_and_most_buckling_of_a_column_A": [0.0, 0.01], "volume_per_cation_site_A3": 22.78, "by_element": {"Ga": {"coordination": 3.6, "bond_A": 1.948, "bader_charge_e": 1.7}, "Zn": {"coordination": 3.4, "bond_A": 2.012, "bader_charge_e": 1.14}, "Hf": {"coordination": 4.4, "bond_A": 2.073, "bader_charge_e": 2.37}, "N": {"coordination": 3.6, "bond_A": 1.962, "bader_charge_e": -1.71}}}, "gap_eV": {"r²SCAN+rVV10": 1.71, "HSE06": 2.51}}}}, "lowest_free_path_found": {"search": "PET-MAD relaxed 10 paths, towards 1 reversed state. The one that was kept, by its r²SCAN+rVV10 top, began as the route by the layered hexagonal structure, taken by single columns. It has 16 high summits in PET-MAD, of which r²SCAN+rVV10 refined 1.", "barrier_meV_per_formula_unit": {"r²SCAN+rVV10": 102.5, "r²SCAN": 96.8, "PBEsol": 96.0, "LDA": 102.7, "HSE06": 93.0}, "r²SCAN+rVV10": {"barrier_eV_per_cell": 4.92, "barrier_over_the_lowest_uniform_one": 0.28, "columns_at_the_top": {"under a fifth of the way": 16, "on their way": 2, "over four fifths of the way": 6}}, "top": {"r²SCAN+rVV10": {"a_A": 3.235, "c_A": 5.255, "c_over_a": 1.624, "mean_u": 0.4528, "least_and_most_buckling_of_a_column_A": [-0.7, 0.69], "volume_per_cation_site_A3": 23.82, "by_element": {"Ga": {"coordination": 3.9, "bond_A": 1.944, "bader_charge_e": 1.67}, "Zn": {"coordination": 3.7, "bond_A": 2.012, "bader_charge_e": 1.11}, "Hf": {"coordination": 4.0, "bond_A": 2.044, "bader_charge_e": 2.34}, "N": {"coordination": 3.9, "bond_A": 1.957, "bader_charge_e": -1.68}}}, "gap_eV": {"r²SCAN+rVV10": 1.88, "HSE06": 2.73}}}, "changes": {"from": "GaN, stress-free", "the barrier to uniform reversal by the layered hexagonal structure, in meV per formula unit": {"r²SCAN+rVV10": -126.7, "r²SCAN": -125.4, "PBEsol": -123.4, "LDA": -128.7, "HSE06": -125.8, "methods_agree_on_the_sign": "yes"}, "the barrier on the lowest free path found, in meV per formula unit": {"r²SCAN+rVV10": -23.7, "r²SCAN": -23.2, "PBEsol": -22.5, "LDA": -23.9, "HSE06": -23.4, "methods_agree_on_the_sign": "yes"}, "the polarisation that reverses by the layered hexagonal structure, in μC/cm²": {"r²SCAN+rVV10": -6.7, "r²SCAN": -6.5, "PBEsol": -6.4, "LDA": -6.7, "methods_agree_on_the_sign": "yes"}}, "r²SCAN+rVV10_structure_at_the_top_by_the_layered_hexagonal_structure": {"cell_A": [[10.028, 0.0, 0.0], [0.0, 11.579, 0.0], [0.0, 0.0, 9.419]], "fractional_positions": {"Ga": "0.0026 0.9985 0.9685; 0.1682 0.2464 0.9691; 0.0007 0.1633 0.2183; 0.1676 0.4123 0.2134; 0.9965 0.9983 0.4716; 0.1626 0.2461 0.4709; 0.0000 0.1656 0.7217; 0.1633 0.4114 0.7273; 0.0025 0.5021 0.9644; 0.1661 0.7544 0.9522; 0.0040 0.6718 0.2198; 0.1664 0.9227 0.2275; 0.9984 0.5004 0.4765; 0.1645 0.7546 0.4867; 0.9997 0.6671 0.7204; 0.1665 0.9221 0.7127; 0.3321 0.0006 0.9683; 0.4977 0.2486 0.9614; 0.3332 0.1663 0.2274; 0.4966 0.4073 0.2156; 0.5047 0.2460 0.4781; 0.3330 0.1641 0.7122; 0.3341 0.4988 0.9567; 0.4983 0.7535 0.9493; 0.4985 0.9264 0.2198; 0.5010 0.7562 0.4904; 0.5012 0.9229 0.7206; 0.8333 0.2474 0.9619; 0.6642 0.1615 0.2107; 0.6691 0.9989 0.4713; 0.8315 0.2455 0.4782; 0.6660 0.1629 0.7288; 0.8356 0.4157 0.7221; 0.6634 0.4992 0.9538; 0.8371 0.7513 0.9631; 0.8349 0.9214 0.2111; 0.6679 0.4980 0.4873; 0.8363 0.7528 0.4775; 0.6706 0.6688 0.7208; 0.8327 0.9196 0.7291", "Zn": "0.3344 0.0011 0.4709; 0.5017 0.4108 0.7264; 0.3322 0.6688 0.7229; 0.6653 0.9986 0.9694", "Hf": "0.3293 0.6698 0.2163; 0.3339 0.4962 0.4872; 0.8347 0.4134 0.2184; 0.6667 0.6707 0.2200", "N": "0.0006 0.0015 0.2182; 0.1638 0.2487 0.2192; 0.9971 0.1646 0.4720; 0.1562 0.4118 0.4708; 0.9984 0.0014 0.7213; 0.1653 0.2479 0.7201; 0.9999 0.1665 0.9674; 0.1673 0.4160 0.9686; 0.0094 0.5060 0.2178; 0.1601 0.7589 0.2200; 0.0002 0.6653 0.4727; 0.1613 0.9172 0.4712; 0.9994 0.4992 0.7223; 0.1618 0.7540 0.7182; 0.0021 0.6665 0.9666; 0.1658 0.9165 0.9685; 0.3312 0.0028 0.2059; 0.5004 0.2445 0.2192; 0.3325 0.1736 0.4693; 0.5098 0.4123 0.4612; 0.3320 0.0004 0.7328; 0.5005 0.2427 0.7197; 0.3327 0.1684 0.9698; 0.4984 0.4175 0.9789; 0.3317 0.4919 0.2286; 0.4988 0.7627 0.2194; 0.3339 0.6730 0.4572; 0.5035 0.9167 0.4745; 0.3276 0.4967 0.7128; 0.5066 0.7512 0.7197; 0.3324 0.6650 0.9803; 0.4959 0.9145 0.9650; 0.6679 0.9990 0.2327; 0.8333 0.2406 0.2178; 0.6691 0.1658 0.4703; 0.8337 0.4155 0.4622; 0.6700 0.0000 0.7071; 0.8334 0.2517 0.7218; 0.6666 0.1713 0.9684; 0.8339 0.4180 0.9778; 0.6578 0.4954 0.2188; 0.8421 0.7549 0.2190; 0.6675 0.6655 0.4629; 0.8349 0.9145 0.4690; 0.6738 0.5031 0.7217; 0.8342 0.7509 0.7210; 0.6665 0.6667 0.9769; 0.8383 0.9144 0.9703"}}, "run_times": ["one route's r²SCAN+rVV10 relaxations and elastic bands in our DFT code, with starts and steps from PET-MAD (96 atoms): 778 s on 8 vCPUs (AMD EPYC).", "a search for paths with PET-MAD, and its r²SCAN+rVV10 saddles in our DFT code, 2 runs (96 atoms): 2,831 to 6,360 s each on 16 vCPUs (AMD EPYC).", "r²SCAN+rVV10 single points in our DFT code, with a search for lower electronic states and Bader charges (96 atoms): 599 s on 16 vCPUs (AMD EPYC).", "the phases, bands and saddle relaxed again in r²SCAN, in our DFT code, with steps from PET-MAD (96 atoms): 738 s on 8 vCPUs (AMD EPYC).", "r²SCAN single points in our DFT code, with a search for lower electronic states (96 atoms): 247 s on 16 vCPUs (AMD EPYC).", "the phases, bands and saddle relaxed again in PBEsol, in our DFT code, with steps from PET-MAD (96 atoms): 533 s on 8 vCPUs (AMD EPYC).", "PBEsol single points in our DFT code, with a search for lower electronic states (96 atoms): 73 s on 16 vCPUs (AMD EPYC).", "the phases, bands and saddle relaxed again in LDA, in our DFT code, with steps from PET-MAD (96 atoms): 576 s on 8 vCPUs (Intel Xeon).", "LDA single points in our DFT code, with a search for lower electronic states (96 atoms): 91 s on 16 vCPUs (AMD EPYC).", "HSE06 single points in our DFT code, with a search for lower electronic states (96 atoms): 80 s on one H200.", "r²SCAN+rVV10 single points in our DFT code, with a search for lower electronic states and Berry phases (96 atoms): 412 s on 16 vCPUs (AMD EPYC).", "r²SCAN single points in our DFT code, with a search for lower electronic states and Berry phases (96 atoms): 373 s on 16 vCPUs (AMD EPYC).", "PBEsol single points in our DFT code, with a search for lower electronic states and Berry phases (96 atoms): 111 s on 16 vCPUs (AMD EPYC).", "LDA single points in our DFT code, with a search for lower electronic states and Berry phases (96 atoms): 109 s on 16 vCPUs (AMD EPYC)."]}